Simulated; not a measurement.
{"formula": "MgMn8Si10O30", "space_group": "P1", "property": "magnetic ground state among collinear orders", "method": {"name": "r²SCAN+U (U = 1.7 eV on Mn)", "program": "dft", "known_error": "On oxides and halides with a U in our tests, it told rightly whether a magnet has a net moment or is an antiferromagnet in 158 of 184, missed measured ordered moments by 0.3 μB on average, and gave an order to 10 of 11 that really have none. Its competing phases and elements may have used any of our builds. Put on one zero, their energies agreed within 0.13 meV per atom in nine of ten, but about one magnetic run in fifty ended in another state."}, "notes": ["The moments are spins alone, and a site's is that within a sphere whose radius is about 0.4 of its atom's shortest bond.", "A label such as Mn1 counts that element's sites, in the structure's order.", "In our tests on oxides of divalent Mn or Ni, the gap in r²SCAN with a U was mostly too narrow, by up to 1.8 eV."], "caution": "Some of these results are doubtful; see the notes after them.", "values": {"magnetic_order": "ferrimagnetic", "kind_of_order_is_decided_in_this_method": false, "net_moment_μB_per_formula_unit": 10.0, "magnetisation_T": 0.21, "site_moments_μB": {"Mn1": 4.1, "Mn2": 4.21, "Mn3": -4.21, "Mn4": -4.21, "Mn5": 4.27, "Mn6": -3.37, "Mn7": 4.12, "Mn8": 3.26, "O1": 0.06, "O4": 0.05, "O8": -0.04, "O9": 0.04, "O10": 0.03, "O16": 0.03, "O27": 0.03}, "list_of_orders": [{"order": "spins opposed in all of the Mn4–Mn7 pairs at 3.20 Å, all of the Mn6–Mn7 pairs at 3.25 Å, all of the Mn1–Mn4 pairs at 3.27 Å, none of the Mn5–Mn6 pairs at 3.30 Å and none of the Mn1–Mn8 pairs at 4.34 Å", "energy_meV_per_magnetic_atom": -2.9}, {"order": "the ground state's order (spins opposed in all of the Mn4–Mn7 pairs at 3.20 Å, all of the Mn6–Mn7 pairs at 3.25 Å, all of the Mn1–Mn4 pairs at 3.27 Å, all of the Mn5–Mn6 pairs at 3.30 Å and none of the Mn1–Mn8 pairs at 4.34 Å)", "energy_meV_per_magnetic_atom": -2.1}, {"order": "spins opposed in none of the Mn4–Mn7 pairs at 3.20 Å, none of the Mn6–Mn7 pairs at 3.25 Å, all of the Mn1–Mn4 pairs at 3.27 Å, all of the Mn5–Mn6 pairs at 3.30 Å and all of the Mn1–Mn8 pairs at 4.34 Å", "energy_meV_per_magnetic_atom": -2.1}, {"order": "parallel spins", "energy_meV_per_magnetic_atom": 0}]}, "structure": {"cell": {"a": 6.704, "b": 7.435, "c": 11.928, "alpha": 106.17, "beta": 94.16, "gamma": 94.77}, "sites": [["Mg", "1a", -0.0051, 0.0118, 0.0055], ["Mn", "1a", 0.1184, 0.2435, 0.2777], ["Mn", "1a", 0.1393, 0.4562, 0.5699], ["Mn", "1a", 0.1847, 0.6613, 0.854], ["Mn", "1a", 0.3084, 0.8526, 0.1567], ["Mn", "1a", 0.3697, 0.0746, 0.47], ["Mn", "1a", 0.4482, 0.2988, 0.7527], ["Mn", "1a", 0.5158, 0.4838, 0.0359], ["Mn", "1a", 0.5921, 0.7044, 0.336], ["Si", "1a", 0.0376, 0.4154, 0.0369], ["Si", "1a", 0.1159, 0.7011, 0.3843], ["Si", "1a", 0.1623, 0.9056, 0.6498], ["Si", "1a", 0.4743, 0.0521, 0.9582], ["Si", "1a", 0.5825, 0.2372, 0.2189], ["Si", "1a", 0.6262, 0.5047, 0.5585], ["Si", "1a", 0.6843, 0.712, 0.8232], ["Si", "1a", 0.8255, 0.1625, 0.4247], ["Si", "1a", 0.8519, 0.7488, 0.1722], ["Si", "1a", 0.9451, 0.2326, 0.7714], ["O", "1a", 0.0641, 0.1478, 0.4338], ["O", "1a", 0.0749, 0.2791, 0.1165], ["O", "1a", 0.0801, 0.8356, 0.5112], ["O", "1a", 0.1407, 0.4991, 0.3993], ["O", "1a", 0.1383, 0.3671, 0.747], ["O", "1a", 0.2035, 0.7247, 0.6931], ["O", "1a", 0.2232, 0.5679, 0.0344], ["O", "1a", 0.278, 0.9329, 0.9841], ["O", "1a", 0.3011, 0.7943, 0.3314], ["O", "1a", 0.3578, 0.0549, 0.6518], ["O", "1a", 0.3933, 0.1321, 0.2601], ["O", "1a", 0.4303, 0.3682, 0.5688], ["O", "1a", 0.4258, 0.2308, 0.9149], ["O", "1a", 0.5143, 0.5612, 0.854], ["O", "1a", 0.548, 0.4505, 0.2197], ["O", "1a", 0.5918, 0.6177, 0.464], ["O", "1a", 0.6237, 0.127, 0.0826], ["O", "1a", 0.6142, 0.7749, 0.183], ["O", "1a", 0.5974, 0.917, 0.8641], ["O", "1a", 0.6642, 0.9932, 0.4298], ["O", "1a", 0.7031, 0.6531, 0.6842], ["O", "1a", 0.7284, 0.2815, 0.7346], ["O", "1a", 0.7826, 0.2168, 0.299], ["O", "1a", 0.8071, 0.3652, 0.5244], ["O", "1a", 0.8471, 0.5433, 0.0714], ["O", "1a", 0.9016, 0.7495, 0.8965], ["O", "1a", 0.9153, 0.706, 0.2969], ["O", "1a", 0.9621, 0.2542, 0.9137], ["O", "1a", 0.9969, 0.9125, 0.1496], ["O", "1a", 0.9878, 0.0156, 0.7179]], "relaxed_in": "r²SCAN+U (U = 1.7 eV on Mn)", "starting_structure": "a calculated one from the Materials Project"}, "ground_state": {"method": "r²SCAN+U", "program": "dft", "energy_above_hull_meV_per_atom": 46}, "notes_on_the_results": {"notes": ["By their coarse meshes of k-points, the list's energies can be several meV off.", "The magnetic order is undecided, since the lowest states are too close to rank with confidence. One of them has opposed spins and no net moment, and the values are for another. Spins are opposed in all of the Mn4–Mn7 pairs at 3.20 Å and in all of the Mn4–Mn8 pairs at 3.24 Å.", "No state is clearly lower than this one, of those found from 49 collinear starts. The list's distances and energies, per Mn, are from rougher runs with fewer k-points, on the structure relaxed from parallel spins. With the full k-points, and relaxed only where that promised a gain, this state lies 2.1 meV per Mn below parallel spins. Relaxing this order promised next to no gain, so its structure is the one to which the parallel start relaxed. The gap depends on the order: in r²SCAN+U and on the same k-points, another state, with opposed spins and no net moment, has a gap that is 0.08 eV wider. The list leaves out further states, from −2.0 up.", "The electrons with a U may settle in several states, and this is the lowest that a search found in this cell."]}}